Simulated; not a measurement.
{"formula": "CuAl2Cr3Se8", "space_group": "R3m", "property": "phonon spectrum", "method": {"name": "harmonic phonons by finite displacements in r²SCAN", "program": "The DFT code for the forces and phonopy 4.13 for the interpolation, with our own scripts for the force constants and sums", "known_error": "In our tests of r²SCAN on magnetic insulators, mostly with a U, the highest optical frequency at Γ, without any longitudinal shift, was typically 1% from the measured one and at worst 35% (17 crystals), and the entropy, which lacks the spins' part, up to 22% too low (4)."}, "notes": ["The force constants are from frozen waves at 4 distinct wavevectors, on a superlattice that is at least 14 Å across.", "The LO–TO splitting is from Born charges and ε∞ found by perturbation theory with PBEsol+U, on the crystal as relaxed in PBEsol+U, with a U of 2.8 eV on Cr, so the longitudinal modes and the highest frequency are less sure than the rest.", "The optical frequencies at Γ are without the shift of the longitudinal modes.", "The sums over the modes are given whether or not the crystal survives to each temperature, and leave out anharmonicity, thermal expansion and the spins' part.", "An instability between the calculated wavevectors could be missed, as could a weak one to a uniform strain.", "The Debye temperature is that of a Debye spectrum with the same mean frequency, and can lie far from the usual one, which rests on the sound waves.", "The dispersion's lines are in the reciprocal axes of the conventional cell, and run from Γ up to the wave that doubles the primitive cell. A point with * is interpolated, which is least sure for the lowest branches, and can make a real mode imaginary. At ζ = 0 the longitudinal modes have their shift for that direction.", "Wavevectors q are in the reciprocal axes of the conventional cell.", "The remaining notes are on the crystal's structure and ground state.", "r²SCAN can choose the wrong magnetic order, or give one to a crystal that really has none."], "caution": "The crystal's structure or ground state is in some doubt; see the notes after the results.", "structure": {"cell": {"a": 7.423, "c": 18.18}, "sites": [["Cu", "3a", 0, 0, 0], ["Al", "3a", 0, 0, 0.2502], ["Al", "3a", 0, 0, 0.6331], ["Cr", "9b", 0.1715, 0.8285, 0.4578], ["Se", "3a", 0, 0, 0.383], ["Se", "3a", 0, 0, 0.8677], ["Se", "9b", 0.1576, 0.8424, 0.7124], ["Se", "9b", 0.178, 0.822, 0.2069]], "relaxed_in": "r²SCAN", "starting_structure": "a calculated one, made by putting other elements into a structure from the Materials Project or the Crystallography Open Database and relaxing it with the learned potential PET-OMat"}, "values": {"has_imaginary_modes": false, "highest_frequency_cm-1": 374, "optical_frequencies_at_gamma_cm-1": [93, 93, 97, 99, 99, 99, 118, 118, 123, 134, 134, 142, 145, 145, 149, 149, 172, 172, 173, 198, 198, 198, 213, 231, 239, 239, 243, 247, 247, 263, 263, 272, 289, 308, 308, 318, 340, 340, 349], "highest_longitudinal_frequency_at_gamma_cm-1": 370, "frequencies_at_zone_boundary_cm-1": {"q = (0, 0, 3/2)": [54, 54, 79, 79, 90, 104, 104, 104, 127, 129, 129, 132, 144, 144, 144, 149, 149, 152, 156, 156, 169, 169, 187, 190, 190, 210, 222, 238, 239, 239, 258, 258, 266, 266, 276, 284, 284, 293, 313, 331, 331, 374], "q = (1/2, 0, 1/2)": [56, 57, 76, 78, 90, 100, 103, 106, 122, 126, 130, 130, 139, 142, 144, 146, 149, 151, 162, 163, 169, 170, 189, 190, 192, 206, 222, 237, 244, 244, 250, 252, 262, 263, 275, 282, 291, 308, 318, 330, 337, 348], "q = (0, 1/2, 1)": [73, 73, 82, 82, 104, 107, 110, 112, 117, 122, 124, 130, 131, 142, 148, 149, 152, 153, 154, 158, 170, 172, 188, 189, 189, 200, 223, 237, 243, 247, 249, 261, 264, 267, 272, 278, 292, 297, 310, 326, 328, 354]}, "dispersion_cm-1": {"(ζ, 0, 0)": {"ζ = 0": [0, 0, 0, 93, 94, 97, 99, 99, 99, 118, 118, 123, 134, 134, 142, 145, 145, 149, 149, 172, 172, 173, 198, 198, 198, 213, 231, 239, 239, 243, 247, 247, 263, 267, 272, 289, 308, 318, 318, 340, 344, 349], "ζ = 3/4*": [51, 64, 81, 91, 94, 96, 103, 107, 114, 116, 119, 136, 142, 144, 147, 151, 151, 153, 157, 161, 163, 170, 188, 191, 191, 207, 222, 238, 240, 241, 253, 255, 263, 267, 279, 281, 288, 304, 312, 331, 336, 359], "ζ = 3/2": [73, 73, 82, 82, 104, 107, 110, 112, 117, 122, 124, 130, 131, 142, 148, 149, 152, 153, 154, 158, 170, 172, 188, 189, 189, 200, 223, 237, 243, 247, 249, 261, 264, 267, 272, 278, 292, 297, 310, 326, 328, 354]}, "(ζ, ζ, 0)": {"ζ = 0": [0, 0, 0, 93, 94, 97, 99, 99, 99, 118, 118, 123, 134, 134, 142, 145, 145, 149, 149, 172, 172, 173, 198, 198, 198, 213, 231, 239, 239, 243, 247, 247, 263, 267, 272, 289, 308, 318, 318, 340, 344, 349], "ζ = 1/3*": [66, 79, 80, 91, 93, 97, 106, 109, 115, 120, 129, 131, 136, 143, 145, 151, 153, 156, 161, 161, 163, 169, 187, 189, 191, 202, 222, 236, 244, 245, 254, 255, 263, 265, 272, 279, 294, 308, 308, 329, 333, 347], "ζ = 1/2": [73, 73, 82, 82, 104, 107, 110, 112, 117, 122, 124, 130, 131, 142, 148, 149, 152, 153, 154, 158, 170, 172, 188, 189, 189, 200, 223, 237, 243, 247, 249, 261, 264, 267, 272, 278, 292, 297, 310, 326, 328, 354]}, "(0, 0, ζ)": {"ζ = 0": [0, 0, 0, 93, 93, 97, 99, 99, 99, 118, 118, 124, 134, 134, 142, 145, 145, 149, 149, 172, 172, 173, 198, 198, 198, 213, 231, 239, 239, 243, 247, 247, 263, 263, 278, 290, 308, 308, 318, 340, 340, 370], "ζ = 3/4*": [34, 34, 70, 87, 87, 94, 102, 105, 105, 118, 118, 132, 141, 141, 146, 146, 147, 153, 153, 165, 170, 170, 192, 195, 195, 213, 225, 239, 239, 241, 251, 251, 263, 263, 280, 290, 299, 299, 315, 335, 335, 372], "ζ = 3/2": [54, 54, 79, 79, 90, 104, 104, 104, 127, 129, 129, 132, 144, 144, 144, 149, 149, 152, 156, 156, 169, 169, 187, 190, 190, 210, 222, 238, 239, 239, 258, 258, 266, 266, 276, 284, 284, 293, 313, 331, 331, 374]}}, "density_of_states": {"bin_width_cm-1": 20, "percent_of_modes": [0, 1, 2, 3, 8, 9, 8, 14, 7, 7, 2, 5, 9, 8, 4, 4, 5, 2, 0]}, "mean_frequency_cm-1": 189, "mean_frequency_by_element_cm-1": {"Cu": 126, "Al": 278, "Cr": 226, "Se": 161}, "debye_temperature_of_the_mean_frequency_K": 363, "widest_gap_cm-1": 13, "branch_groups": [{"branches": 22, "range_cm-1": [0, 173], "kinetic_energy_percent": {"Se": 75, "Cu": 11}}, {"branches": 4, "range_cm-1": [186, 213], "kinetic_energy_percent": {"Se": 79, "Cu": 12}}, {"branches": 13, "range_cm-1": [222, 319], "kinetic_energy_percent": {"Cr": 51, "Se": 30, "Al": 18}}, {"branches": 3, "range_cm-1": [326, 374], "kinetic_energy_percent": {"Al": 81, "Se": 15}}], "zero_point_energy_meV_per_atom": 35.2, "vibrational_free_energy_meV_per_atom": {"50 K": 35, "100 K": 32, "200 K": 15, "298 K": -12, "600 K": -137, "1000 K": -362}, "vibrational_entropy_J_per_K_mol_atoms": {"50 K": 2.5, "100 K": 9.4, "200 K": 21.9, "298 K": 30.8, "600 K": 47.5, "1000 K": 60.0}, "isochoric_heat_capacity_J_per_K_mol_atoms": {"50 K": 5.8, "100 K": 14.3, "200 K": 21.1, "298 K": 23.0, "600 K": 24.4, "1000 K": 24.8}, "isochoric_specific_heat_at_298_K_J_per_g_K": 0.356, "mean_on_site_force_constant_N_per_m": {"Cu": 67, "Al": 133, "Cr": 171, "Se": 139}, "rms_displacement_along_one_axis_at_298_K_Å": {"Cu": 0.105, "Al": 0.089, "Cr": 0.079, "Se": 0.082}, "rms_displacement_along_one_axis_at_0_K_Å": {"Cu": 0.049, "Al": 0.052, "Cr": 0.042, "Se": 0.04}, "rms_displacement_by_axis_at_298_K_Å": {"Cu": {"c": 0.105, "perpendicular to c": 0.105}, "Al": {"c": 0.085, "perpendicular to c": 0.091}, "Cr": {"c": 0.079, "perpendicular to c": 0.079}, "Se": {"c": 0.081, "perpendicular to c": 0.082}}}, "ground_state": {"method": "r²SCAN", "program": "dft", "energy_above_hull_meV_per_atom": 7, "magnetic_order": "antiferromagnetic"}, "notes_on_the_results": {"notes": ["The zone's boundary is listed only where a wave doubles the cell. The softest mode there has 67% of its kinetic energy on Se and 22% on Cr, and moves the atoms mostly perpendicular to c.", "The forces are those of its calculated antiferromagnetic order at 0 K.", "The remaining notes are on the crystal's structure and ground state.", "Without a U, the gap in r²SCAN of a compound with moments on an open d shell can be several times too narrow."]}, "run_times": {"this_property": ["r²SCAN single point, 84 runs (spin-polarised): from 39 s (28 atoms, 108 k-points) to 6.8 min (56 atoms, 54 k-points) on 16 vCPUs (AMD EPYC), summing to 5.9 h.", "PBEsol+U single point, 2 runs (28 atoms, spin-polarised): 18 s (25 k-points) and 25 s (64 k-points) on 4 vCPUs.", "PBEsol+U single point (28 atoms, 128 k-points, spin-polarised): 25 s on 16 vCPUs (AMD EPYC).", "PBEsol+U relaxation (28 atoms, 32 k-points, spin-polarised, 5 steps): 55 s on 4 vCPUs (Intel Xeon 6975P-C).", "PBEsol+U single point with band energies, 2 runs (28 atoms, 64 k-points, spin-polarised): 1.9 min (bands at 28 k-points) and 4.3 min (bands at 46 k-points) on 4 vCPUs.", "PBEsol+U DFPT permittivity and Born charges with their ground state (28 atoms, 64 k-points, further k-points of its own for the field's response, spin-polarised): 4.4 min on 16 vCPUs (AMD EPYC).", "phonopy, phonon spectrum and thermal properties from given force constants (14 atoms): 2 s on 4 vCPUs (AMD EPYC).", "phonopy, phonon density of states from given force constants (14 atoms): 2 s on 4 vCPUs (AMD EPYC).", "phonopy, phonon dispersion from given force constants (14 atoms): 1 s on 4 vCPUs (AMD EPYC).", "Together these used 97 vCPU-hours."]}}